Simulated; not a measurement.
{"formula": "ZnIn2SnP4", "space_group": "I-42m", "property": "piezoelectric response", "method": {"name": "r²SCAN, from the Berry phases and stresses of strained cells, the Born charges and the vibrations at Γ, at 0 K", "program": "dft", "known_error": "In our tests of r²SCAN on three crystals like wurtzite, d₃₃ was 2 to 20% from the measured one, and a soft crystal's coefficients, or those whose electrons' and atoms' parts largely cancel, can be much further off."}, "notes": ["The coefficients are the independent ones of one domain, in Voigt's notation, with x along a and y in the plane of a and b. e is for a held strain, and d for a free crystal.", "The values leave out spin–orbit coupling."], "caution": "Some of these results are doubtful; see the notes after them.", "values": {"largest_longitudinal_e_C_per_m2": 0.01, "largest_longitudinal_d_pC_per_N": 0.1, "largest_shear_d_pC_per_N": 0.3, "size_of_hydrostatic_d_pC_per_N": 0.0, "largest_longitudinal_g_mV_m_per_N": 1.0, "largest_thickness_coupling_k2_percent": 0.0, "largest_shear_thickness_coupling_k2_percent": 0.0, "largest_clamped_film_e31f_C_per_m2": 0.01, "largest_harvesting_figure_GPa": 0.0, "e_C_per_m2": {"e14": -0.01, "e36": -0.01}, "d_pC_per_N": {"d14": -0.2, "d36": -0.3}, "elastic_constants_GPa": {"C11": 103, "C12": 53.6, "C13": 54.2, "C33": 106, "C44": 50.7, "C66": 50.2}}, "structure": {"cell": {"a": 5.775, "c": 11.588}, "sites": [["Zn", "2a", 0, 0, 0], ["In", "4d", 0, 0.5, 0.25], ["Sn", "2b", 0, 0, 0.5], ["P", "8i", 0.2401, 0.2401, 0.1189]], "relaxed_in": "r²SCAN", "starting_structure": "a calculated one, made by putting other elements into a structure from the Materials Project or the Crystallography Open Database and relaxing it with the learned potential PET-OMat"}, "ground_state": {"method": "r²SCAN", "program": "dft", "energy_above_hull_meV_per_atom": 8, "magnetic_order": "none"}, "notes_on_the_results": {"notes": ["The longitudinal e is largest in size along (x, y, z) = (0.58, 0.58, 0.58), at −0.01 C/m². Of that, −0.86 comes from the electrons with the atoms held, and +0.85 from the atoms' shifts, to which the vibration at 303 cm⁻¹ (77% P, by kinetic energy) gives +0.47.", "A plate's most nearly longitudinal thickness vibration has a coupling k² of under 0.1%, however the plate is cut. A shear thickness vibration's k² is under 0.1% in any cut.", "In a film that its substrate holds in the plane, the transverse coefficient e₃₁,f, which is the charge on its faces for a stretch in the plane, is up to 0.01 C/m² in size, with the film's normal along c. The harvesting figure e₃₁,f²/ε is under 0.1 GPa.", "In size, the largest longitudinal d is 0.1 pC/N, along (x, y, z) = (0.58, 0.58, 0.58). The largest voltage coefficient g of a plate with electrodes on its faces, which is d over the free crystal's permittivity, both along its normal, is 1.0 mV m/N, along (x, y, z) = (0.58, 0.58, 0.58). The largest shear coefficient of any cut is 0.3 pC/N in size, with the field along c, and the shear in the plane normal to the field. The crystal isn't polar, so an equal pressure on all sides gives no polarisation.", "No total e here reaches 0.1 C/m², and two programs' values can differ by 0.02 C/m², so e and the figures that follow from it are rough.", "The remaining notes are on the crystal's structure and ground state.", "At its size, the gap in r²SCAN is typically 20 to 40% too narrow, by our tests, and can be under half the real one."]}, "run_times": {"this_property": ["r²SCAN DFPT Γ-point phonons, permittivity and Born charges with their ground state (8 atoms, 147 k-points, 256-point k-mesh for the field's response in a reduced basis): 4.0 min on 16 vCPUs (AMD EPYC).", "r²SCAN DFPT permittivity and Born charges with their ground state (8 atoms, 432 k-points, 1,512-point k-mesh for the field's response in a reduced basis): 9.8 min on 16 vCPUs (AMD EPYC).", "r²SCAN single point with Berry-phase polarisation, 5 runs (8 atoms, 6×6×6 k-mesh): 23 to 42 s each on 4 vCPUs (AMD EPYC), summing to 2.8 min.", "Together these used 3.8 vCPU-hours."]}}